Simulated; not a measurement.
{"formula": "CaZrV2O7", "space_group": "C2", "property": "Bader charges", "method": {"name": "r²SCAN+U (U = 1 eV on V), with Bader's analysis of the density", "program": "our DFT code", "known_error": "In our tests on over 100 crystals, our DFT code's and VASP's mean charges of an element differed by 0.01 e in the median, and by about 0.3 e at most, in perchlorates, where our DFT code's match a calculation with all the electrons."}, "notes": ["Sites are numbered by element in the order of the structure's list, and are given only where an element's atoms differ by 0.05 e or more.", "A Bader charge is not an oxidation state: in a salt it's usually smaller, and in an alloy it also counts how the atoms share the space.", "Our own script averages the atoms' charges, and gives any maximum of the density on a bond between two like atoms of a non-metal or metalloid to those atoms.", "The remaining notes are on the crystal's structure and ground state.", "r²SCAN+U can choose the wrong magnetic order, or give one to a crystal that really has none.", "A U can give moments to a compound with one d electron that really has none, as it does the metal SrVO₃, and VO₂, whose ions really pair."], "caution": "The crystal's structure or ground state is in some doubt; see the notes after the results.", "structure": {"cell": {"a": 6.618, "b": 9.144, "c": 5.087, "beta": 100.35}, "sites": [["Ca", "2a", 0, 0, 0], ["Zr", "2a", 0, 0.6185, 0], ["V", "4c", 0.2434, 0.3058, 0.4042], ["O", "2b", 0, 0.2854, 0.5], ["O", "4c", 0.0838, 0.7973, 0.2754], ["O", "4c", 0.2049, 0.4712, 0.2105], ["O", "4c", 0.247, 0.6443, 0.7958]], "relaxed_in": "r²SCAN+U (U = 1 eV on V)", "starting_structure": "a calculated one from the Open Quantum Materials Database"}, "values": {"mean_charges_e": {"Ca": 1.61, "Zr": 2.7, "V": 2.16, "O": -1.23}, "charges_of_unlike_sites_e": {"O1": -1.08, "O2": -1.28, "O3": -1.25, "O4": -1.24}, "mean_basin_volumes_Å3": {"Ca": 12.0, "Zr": 10.6, "V": 8.0, "O": 16.1}}, "ground_state": {"method": "r²SCAN+U", "program": "our DFT code", "energy_above_hull_meV_per_atom": 92, "magnetic_order": "ferromagnetic", "kind_of_order_is_decided_in_this_method": false}, "notes_on_the_results": {"notes": ["The remaining notes are on the crystal's structure and ground state.", "The crystal's relaxation moved far from the starting structure.", "The magnetic order is undecided, since the lowest states are too close to rank with confidence.", "The gap depends on the order: in r²SCAN+U and on the same k-points, another state, with opposed spins and no net moment, has a gap that is 0.23 eV wider."]}, "run_times": {"this_property": ["Our DFT code, r²SCAN+U single point with Bader charges (11 atoms, 320 k-points, spin-polarised): 41 s on 16 vCPUs (AMD EPYC)."]}}